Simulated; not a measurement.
{"formula": "C10H6N2O6Re2", "space_group": "P2_1/m", "property": "relaxed structure and formation energy", "method": {"name": "r²SCAN+rVV10", "program": "dft", "known_error": "On molecular and organic crystals with hydrogen in our tests, none with a Hubbard U, it put 14 formation energies 0.1 eV per atom below their measured enthalpies, and made volumes 5% too small, on average. Its competing phases and elements may have used any of our builds. Put on one zero, their energies agreed within 0.13 meV per atom in nine of ten, but about one magnetic run in fifty ended in another state."}, "notes": ["The values with spin–orbit coupling rest on a further run, with no atom moved. All the others leave it out.", "The hull is built from a list of measured and predicted phases of these elements, in the same method. Most of those were relaxed by a learned potential and then loosely by DFT, which in a few left the potential's cell as it was.", "In our tests the cohesive energies of 22 transition metals missed by 0.4 eV per atom on average, and a compound carries its elements' errors in proportion.", "The formation energy leaves out zero-point energy, which matters with so much hydrogen.", "The cohesive energy is relative to free atoms, and not to free molecules.", "An organic compound can lie far above the hull and still keep, since its bonds change only over high barriers.", "The groups are judged by their atoms' distances, and leave out bonds to metals.", "A label such as C1 counts that element's sites, in the structure's order.", "The formation energy is relative to hcp Re, graphite, O₂ molecules, N₂ molecules and H₂ molecules.", "Our list of phases has no other structure of this formula, so none was compared.", "In a crystal of molecules, the gap in r²SCAN+rVV10 was typically 35 to 45% narrower than by G₀W₀ in our tests."], "values": {"formation_energy_eV_per_atom": -0.379, "energy_above_hull_meV_per_atom": 320, "cohesive_energy_eV_per_atom": 5.52, "band_gap_eV": 2.11, "gap_is_direct": true, "least_direct_gap_eV": 2.11, "density_g_per_cm3": 3.17, "volume_Å3_per_atom": 12.56, "magnetic_order": "none", "formation_energy_with_spin_orbit_eV_per_atom": -0.372, "band_gap_with_spin_orbit_eV": 2.05, "least_direct_gap_with_spin_orbit_eV": 2.05, "covalent_groups_of_non_metals_per_formula_unit": {"CO": 6, "C4H4N2": 1}, "dimensions_of_bonding": 0, "is_polar": false, "nearest_neighbours_Å": {"C–H": 1.08, "C–O": 1.15, "C–N": 1.33, "Re–H": 1.86}, "neighbours": {"Re": "2 H at 1.86 and 1.89 Å, 3 C (1 at 1.90, 1 at 1.92 and 1 at 1.93 Å) and 1 N at 2.18 Å [ReH₂C₃N octahedron, uneven bonds, angles 81 to 99°; 1 more N at 2.92 Å]", "C1, C2 and C3": "1 O at 1.15 to 1.16 Å and 1 Re at 1.90 to 1.93 Å (O–C–Re 176 to 179°)", "C4": "1 H at 1.08 Å, 1 N at 1.33 Å and 1 C at 1.39 Å (N–C–C 122°)", "C5": "1 H at 1.08 Å and 2 C at 1.38 and 1.39 Å (C–C–C 118°)", "O1, O2 and O3": "1 C at 1.15 to 1.16 Å", "N": "1 C at 1.33 Å, 1 N at 1.34 Å (C–N–N 120°) and 1 Re at 2.18 Å", "H1 and H2": "2 Re at 1.86 to 1.89 Å (96 to 98° apart)", "H3 and H4": "1 C at 1.08 Å"}, "shortest_distances_of_other_pairs_Å": {"Re–Re": 2.81}, "lowest_mixture_of_other_formulas": [{"formula": "NH4CH2O2N", "space_group": "Ibam", "share_of_atoms": 0.423, "formation_energy_eV_per_atom": -0.731, "structure_is_from": "the Materials Project"}, {"formula": "C", "share_of_atoms": 0.346}, {"formula": "ReO2", "space_group": "Pbcn", "share_of_atoms": 0.231, "formation_energy_eV_per_atom": -1.69, "structure_is_from": "the Materials Project"}], "energy_above_that_mixture_meV_per_atom": 320}, "structure": {"cell": {"a": 5.475, "b": 15.452, "c": 7.844, "beta": 100.26}, "sites": [["Re", "4f", 0.1466, 0.1592, 0.2596], ["C", "4f", 0.0169, 0.1317, 0.4646], ["C", "4f", 0.0811, 0.5824, 0.876], ["C", "4f", 0.3829, 0.0656, 0.3024], ["C", "4f", 0.369, 0.1634, 0.9092], ["C", "4f", 0.4651, 0.2055, 0.7786], ["O", "4f", 0.0624, 0.6159, 0.4119], ["O", "4f", 0.2252, 0.5403, 0.9653], ["O", "4f", 0.5222, 0.009, 0.3234], ["N", "4f", 0.2881, 0.2065, 0.0346], ["H", "2e", 0.3507, 0.25, 0.3655], ["H", "2e", 0.9226, 0.25, 0.2027], ["H", "4f", 0.3574, 0.0938, 0.9161], ["H", "4f", 0.4657, 0.6677, 0.3188]], "relaxed_in": "r²SCAN+rVV10", "before_relaxation": {"source": "a measured one from the Crystallography Open Database", "space_group": "P2_1/m", "cell": {"a": 5.675, "b": 15.81, "c": 7.963, "beta": 98.94}, "sites": [["Re", "4f", 0.1426, 0.1606, 0.257], ["C", "4f", 0.0182, 0.1373, 0.4571], ["C", "4f", 0.0814, 0.5858, 0.8719], ["C", "4f", 0.36, 0.0658, 0.2935], ["C", "4f", 0.3733, 0.1667, 0.9116], ["C", "4f", 0.4691, 0.2077, 0.7841], ["O", "4f", 0.061, 0.6162, 0.4174], ["O", "4f", 0.2154, 0.5439, 0.952], ["O", "4f", 0.492, 0.0119, 0.3197], ["N", "4f", 0.2859, 0.2088, 0.0363], ["H", "2e", 0.3153, 0.25, 0.3648], ["H", "2e", 0.931, 0.25, 0.2129], ["H", "4f", 0.3688, 0.1079, 0.9114], ["H", "4f", 0.4685, 0.6774, 0.2989]]}}, "measured": ["Measured at 295 K: a = 5.675 Å, b = 15.810 Å, c = 7.963 Å and β = 98.94° (Panigati et al., Inorganic Chemistry, 2006; COD 4333130). The relaxed volume is 7.5% smaller. In the measured cell, the relaxed fractional coordinates put every atom but H within 0.18 Å of its measured place, and every H within 0.24 Å. A measured place of H is often rough, above all where it was found with X-rays, which hardly see H and put it too near the atom that it is bonded to. One N atom's nearest N in the measured crystal lies at 1.30 Å, and in the relaxed one those two lie 1.34 Å apart. One C atom's nearest O in the measured crystal lies at 1.13 Å, and in the relaxed one those two lie 1.16 Å apart. Either the calculation or the measurement may be at fault, since published coordinates are often much less sure than the cell."], "notes_on_the_results": {"notes": ["DFT reaches this structure both by itself and after a learned potential has taken the relaxation's first steps. No distortion of lower symmetry was looked for, except any that an order of spins or orbitals brings, so the crystal may be unstable against one.", "Its volume ends 7% smaller than in the measured structure from which it began. The calculation leaves out thermal and zero-point expansion.", "The strongest bonds, judged by their lengths, form separate Re₂C₁₀O₆N₂H₆ groups, and the shortest contact between those is O–H at 2.25 Å. Between atoms other than H it is O–O at 2.84 Å.", "No moments survive from a start with parallel spins.", "The band gap is direct, at Γ. The valence bands are as high at a point near k = (0.23, 0, −0.19), to within 0.01 eV. Here k is in the reciprocal axes of the conventional cell."]}, "run_times": {"relaxation_and_ground_state": ["The learned potential PET-MAD, first guess at the structure, which DFT may not use (52 atoms): 19 s on 4 vCPUs (Intel Xeon).", "r²SCAN+rVV10 single point, 3 runs (52 atoms): from 5 s (12 k-points) to 36 s (16 k-points, spin-polarised) on 16 vCPUs, summing to 76 s.", "r²SCAN+rVV10 relaxation, 4 runs (52 atoms): from 10 s (12 k-points, 5 steps) to 56 s (72 k-points, 2 steps) on 16 vCPUs, summing to 2.2 min.", "r²SCAN+rVV10 single point with band energies, 2 runs (52 atoms, 18 k-points): 11 s (bands at 31 k-points) and 14 s (bands at 48 k-points) on 16 vCPUs (AMD EPYC).", "r²SCAN+rVV10+SOC single point with band energies (52 atoms, 12 k-points, bands at 14 k-points): 20 s on 16 vCPUs (AMD EPYC).", "Together these used 68 vCPU-minutes."]}}